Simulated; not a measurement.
{"step": "SiN(C(CH3)(NCH3))(CH3)* → Me-amd* + Si*", "abbreviations": {"Me-amd": "N,N'-dimethylacetamidinate, C4H9N2"}, "face": "Ni(111)", "about": "Part of a network of reactions for the thermal atomic layer deposition of Ni on itself. The slab was cut from the crystal at rev-vdW-DF2's lattice (a = 3.497 Å), and is 6.1 Å thick, with its lowest 50% of atoms held. It's a magnet in rev-vdW-DF2, with up to 0.7 μB on an atom, and the learned potentials that proposed its structures take no spin. In rev-vdW-DF2's tests of this slab with Cl, CO and an adatom, a finer k-mesh than the energies' moved an energy of adsorption by up to 0.01 eV (0.8%), a wider cell (where the site was the same) by 0.007 eV (0.4%), and more held layers by 0.01 eV (0.6%), where the percentages are of those energies' mean size. r²SCAN+rVV10 makes the clean slab a stronger magnet than rev-vdW-DF2 does (0.81 μB an atom against 0.65), and can stand apart on it: counted from CH₄ and H₂, it puts a C atom 0.48 eV higher, against at most 0.13 on the pure metals without spin.", "method": "Plane-wave PAW DFT in our DFT code. rev-vdW-DF2 made the structures and vibrations, from starts that learned potentials proposed, and r²SCAN+rVV10, optB88-vdW and RPBE are single points on those structures. optB88-vdW is close kin to rev-vdW-DF2, so their agreement shows little, and RPBE has no dispersion, so it binds large fragments too weakly. A star marks what is adsorbed. Each fragment is alone in its cell on a clean face, where a film that grows is crowded and rough. Energies are electronic, with no zero-point energy unless they say so. The slab is Ni64, with its lowest 32 atoms held, in a cell of 0.85 nm² by 25 Å, with a dipole correction. Its k-mesh is 2×2 shifted for structures and 3×3 shifted for energies, which are extrapolated from a Gaussian smearing of 0.2 eV. Each energy had a search for lower electronic states. rev-vdW-DF2's also tested for a magnet, and the other methods have spin only where it found one. Wavenumbers are with the slab held still, so by the reduced mass the stretch of a bond to one of its atoms is too low, by up to about half where that atom is much the lighter. Reactants and products are each at their lowest found, and apart, from runs that aren't among those timed here. Atoms count as bonded within 1.22 times the sum of their covalent radii plus 0.1 Å, and hollows of different stacking aren't told apart.", "search": "The learned potential PET-MAD began 18 scans and 40 guesses with the bonds half made, and refined the lowest, which it also tried at 24 other places. Another learned potential climbed from 32 copies of the lowest tops. DFT tried 3 of the lowest paths, and a lower one may exist. Moves between sites and conformers are taken to be faster than the step. One calculator jumped between all these structures, which is the likely cause of any warning on its trajectory's energy.", "known_errors": ["Against 15 barriers of small molecules on Ru, Rh, Ir and NiAl, derived from measurements (three are those of functionals that match molecular beams, one of them RPBE), the mean absolute error was 0.41 eV (46% of the mean size) in rev-vdW-DF2, 0.50 (55%) in r²SCAN+rVV10, 0.35 (39%) in optB88-vdW and 0.16 (18%) in RPBE. On average rev-vdW-DF2 put the 7 from the gas 0.56 eV (77%) too low, the 5 splittings on the surface 0.29 eV (31%) too low and the 3 recombinations 0.28 eV (22%) too high. In rev-vdW-DF2, 29 differences between them of over 0.2 eV (0.87 on average) were 58% off, and 86% had the right sign. So rev-vdW-DF2 missed our pass mark (0.2 eV and 25%, with differences under 50% off and 85% right in sign). RPBE met it. Trends between faces are barely tested. No measured case had a halogen, a precursor or a large ligand, or was on Mo or a silicide.", "A random 162 steps were searched again on PET-MAD alone, about three times as hard and from another seed. In rev-vdW-DF2 its top was over 0.1 eV lower (about 14% of a typical barrier) in 24, and that much higher in 11. Only 10 of the lower ones were converged saddles that lead to the products, and those were at most 0.5 eV lower.", "As a test of the program alone, VASP made r²SCAN+rVV10 single points on the same structures for 1099 steps of smaller fragments without spin. Its barriers differed from our DFT code's by a mean 0.004 eV (0.6% of their mean size), and by at most 0.03."], "outcome": "The top is a saddle that was converged on DFT's forces, with a negative curvature along its mode. DFT relaxations from its two sides gave the structures before and after it. Those could stop at 0.05 eV/Å, so either may be a shelf and no true minimum.", "top_above_the_reactants_eV": {"rev-vdW-DF2": 0.33, "r²SCAN+rVV10": 0.36, "optB88-vdW": 0.32, "RPBE": 0.8, "range": "0.48 eV, 106% of their mean size (0.04 eV without RPBE)"}, "reaction_energy_eV": {"rev-vdW-DF2": 0.11, "r²SCAN+rVV10": -0.03, "optB88-vdW": 0.12, "RPBE": 0.61, "range": "0.64 eV, 294% of their mean size (0.15 eV without RPBE)", "signs": "too near zero to tell"}, "rates": {"about": "By transition-state theory, at kT/h over the highest in free energy of the top and the two sides, with no tunnelling, diffusion or count of equivalent paths. Where two fragments meet, a constant is per site, and is to be multiplied by both coverages. The adsorbate's atoms vibrate harmonically on a rigid slab, with imaginary modes and those under 50 cm⁻¹ raised to that, which understates the entropy of what is loosely bound.", "°C": [200, 300, 400], "forward": {"rev-vdW-DF2_zero_point_change_to_the_top_eV": -0.04, "rev-vdW-DF2_prefactor_over_the_top_at_300_°C_per_s": "1.4e+12", "log10_rate_constant_per_s": {"rev-vdW-DF2": [9.1, 9.6, 10.0], "r²SCAN+rVV10": [8.7, 9.3, 9.8], "optB88-vdW": [9.2, 9.7, 10.1], "RPBE": [4.0, 5.5, 6.5], "range": [5.2, 4.2, 3.6], "range_without_RPBE": [0.5, 0.4, 0.3]}}, "backward": {"rev-vdW-DF2_zero_point_change_to_the_top_eV": 0.0, "rev-vdW-DF2_prefactor_over_the_top_at_300_°C_per_s": "2.6e+12", "log10_rate_constant_per_s": {"rev-vdW-DF2": [10.1, 10.5, 10.8], "r²SCAN+rVV10": [8.2, 9.0, 9.5], "optB88-vdW": [10.3, 10.6, 10.9], "RPBE": [10.3, 10.7, 11.0], "range": [2.1, 1.7, 1.5], "range_without_RPBE": [2.1, 1.6, 1.4]}}}, "in_rev-vdW-DF2": {"apart": {"SiN(C(CH3)(NCH3))(CH3)*": "N to 1 Ni; Si to 4 Ni", "Me-amd*": "N to 1 Ni; N to 2 Ni", "Si*": "Si to 3 Ni"}, "along_the_path": {"before": {"eV_against_the_top_on_the_structures_mesh": -0.09, "parting_N11–Si16_Å": 1.95, "bonded": "N to 1 Ni (×2); Si to 3 Ni"}, "top": {"eV_against_the_top_on_the_structures_mesh": 0.0, "parting_N11–Si16_Å": 2.38, "bonded": "N to 1 Ni (×2); Si to 3 Ni"}, "after": {"eV_against_the_top_on_the_structures_mesh": -0.11, "parting_N11–Si16_Å": 3.28, "bonded": "N to 1 Ni (×2); Si to 3 Ni"}}, "at_the_top": {"bonds_to_the_slab_Å": {"N5–Ni(s)": [1.93], "N11–Ni(s)": [1.97], "Si16–Ni(s)": [2.19, 2.19, 2.45]}, "own_bonds_Å": {"C1–N5": 1.47, "N5–C6": 1.32, "C6–C7": 1.51, "C6–N11": 1.37, "N11–C12": 1.47, "N11–Si16": 2.38}, "bader_charge_e": 0.21, "bader_charges_e": {"C1": 0.32, "N5": -1.09, "C6": 0.99, "C7": 0.02, "N11": -1.1, "C12": 0.3, "Si16": 0.62}, "work_function_eV": {"clean": 5.33, "with_it": 3.78}, "d_band_centre_of_the_bonded_atoms_when_clean_eV": -1.46, "moment_of_the_cell_μB": {"clean": 41.45, "with_it": 39.89}, "largest_move_of_a_slab_atom_Å": 0.19, "wavenumbers_cm-1": "132i 56 78 100 105 138 179 207 210 235 249 256 299 324 365 432 519 544 605 801 942 1000 1013 1067 1079 1095 1120 1124 1312 1351 1370 1391 1405 1414 1422 1425 1440 1457 1509 2882 2892 2934 2946 2950 2969 2972 3008 3078", "structure_Å": "C1 0.00 0.00 2.84; H2 0.26 -1.04 3.08; H3 -0.01 0.61 3.76; H4 0.80 0.40 2.19; N5 -1.27 0.08 2.11; C6 -2.40 0.00 2.78; C7 -2.43 -0.36 4.24; H8 -2.74 0.51 4.85; H9 -3.16 -1.16 4.42; H10 -1.45 -0.70 4.60; N11 -3.58 0.28 2.15; C12 -4.82 -0.03 2.88; H13 -4.83 0.41 3.89; H14 -5.67 0.39 2.32; H15 -4.98 -1.12 2.95; Si16 -3.66 2.61 1.71; Ni(s) -1.17 0.17 0.18; Ni(s) -3.68 0.19 0.19; Ni(s) -2.36 2.34 -0.03; Ni(s) -3.66 4.44 0.08; Ni(s) -4.97 2.33 -0.02"}}, "run_times": ["a search for a fragment's poses with the learned potential PET-MAD (80 atoms): 753 s on 16 vCPUs (AMD EPYC).", "a search for a step's saddles with the learned potential PET-MAD (80 atoms): 1,301 s on 16 vCPUs (Intel Xeon).", "rev-vdW-DF2 search for a saddle and its ends in our DFT code, with the learned potential PET-MAD choosing the steps (80 atoms): 4,155 s on 16 vCPUs (Intel Xeon).", "rev-vdW-DF2 relaxation of a slab in our DFT code (64 atoms): 78 s on 16 vCPUs (AMD EPYC).", "rev-vdW-DF2 single point on a slab in our DFT code, with a search for lower electronic states, 3 runs (64 to 80 atoms): 123 to 237 s each on 16 vCPUs (AMD EPYC).", "r²SCAN+rVV10 single point on a slab in our DFT code, with a search for lower electronic states, 2 runs (64 to 80 atoms): 484 to 859 s each on 16 vCPUs (AMD EPYC).", "optB88-vdW single point on a slab in our DFT code, with a search for lower electronic states, 2 runs (64 to 80 atoms): 205 to 463 s each on 16 vCPUs (AMD EPYC, Intel Xeon).", "RPBE single point on a slab in our DFT code, with a search for lower electronic states, 2 runs (64 to 80 atoms): 178 to 187 s each on 16 vCPUs (Intel Xeon).", "searches for saddles and their ends with a learned potential, and not DFT (80 atoms): 16 s on one shared H100.", "rev-vdW-DF2 force constants of an adsorbate by finite differences in our DFT code, 3 runs (80 atoms): 559 to 2,203 s each on 16 vCPUs (AMD EPYC, Intel Xeon)."]}